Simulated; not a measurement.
{"formula": "La2FeRh3As4", "space_group": "P-4m2", "property": "plasma frequency and Fermi velocity", "method": {"name": "r²SCAN", "program": "The DFT code and BoltzTraP2 26.3.1", "known_error": "In our tests on 28 metals, its plasma frequencies missed the measured ones by 13% in the median and were mostly too high, most of all in the magnets Fe and FeSn, at 1.7 and 2.6 times the measured."}, "notes": ["BoltzTraP2 interpolated the bands from 924 irreducible k-points. The sums over the Fermi surface are at 300 K, without spin–orbit coupling. The plasma frequency is Drude's, unscreened. All electrons are taken to have one mean free path λ, which isn't calculated. Correlations that make electrons heavier are left out.", "These are the figures of the magnetic order that is given, and can change much with that order.", "The remaining notes are on the crystal's structure and ground state.", "r²SCAN puts the magnetic metals Cr, Fe and Co too low in energy beside many of their compounds, so one that has been made can seem unstable, most of all where that element is among its competing phases.", "r²SCAN can give a metal moments that are too large, or that the real one lacks, and can choose the wrong order."], "values": {"plasma_frequency_eV": 2.09, "rms_fermi_velocity_1e5_m_per_s": 2.78, "resistivity_times_mean_free_path_1e-16_ohm_m2": 36.6, "lowest_plasma_frequency_eV": 1.05, "highest_plasma_frequency_eV": 2.45, "resistivity_times_mean_free_path_along_best_axis_1e-16_ohm_m2": 28.3, "resistivity_times_mean_free_path_along_worst_axis_1e-16_ohm_m2": 89.2}, "structure": {"cell": {"a": 4.354, "c": 9.838}, "sites": [["La", "2g", 0, 0.5, 0.2575], ["Fe", "1a", 0, 0, 0], ["Rh", "1b", 0.5, 0.5, 0], ["Rh", "2g", 0, 0.5, 0.6151], ["As", "1c", 0.5, 0.5, 0.5], ["As", "1d", 0, 0, 0.5], ["As", "2g", 0, 0.5, 0.8703]], "relaxed_in": "r²SCAN", "starting_structure": "a calculated one from the Alexandria database"}, "ground_state": {"method": "r²SCAN", "program": "dft", "energy_above_hull_meV_per_atom": 53, "magnetic_order": "antiferromagnetic"}, "notes_on_the_results": {"notes": ["The plasma frequency is 2.45 eV in the ab plane and 1.05 along c, with a root mean square of 2.09. On their own k-mesh, these sums have 0.40 states per eV and atom at the Fermi level.", "The resistivity times λ is 28.3 × 10⁻¹⁶ Ω m² in the ab plane and 89.2 along c, with a harmonic mean of 36.6."]}, "run_times": {"this_property": ["r²SCAN single point with band energies, 11 runs (20 atoms, 256 k-points, spin-polarised): from 61 s (bands at 30 k-points) to 4.8 min (bands at 320 k-points) on 16 vCPUs (AMD EPYC), summing to 35 min.", "BoltzTraP2, band interpolation and Boltzmann transport, 5 runs (20 atoms, 16 bands): from 4 s (30 irreducible k-points) to 13 s (924 irreducible k-points) on 4 vCPUs (AMD EPYC), summing to 31 s.", "Together these used 9.4 vCPU-hours."]}}